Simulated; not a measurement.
{"formula": "Cu2MgSiSe2S2", "space_group": "Fmm2", "property": "point defect", "of": {"defect": "N on S's site"}, "method": {"name": "r²SCAN supercell at one k-point, searched from several starting structures in PBEsol, corrected for its size, and set against HSE06's band edges", "program": "VASP 6.6.1, with our DFT code for the band edges and the permittivity, and pydefect 0.10.1 for the correction", "known_error": "Twenty-four acceptors' levels were 0.26 eV from measured ones on average, and mostly too deep; formation energies were 0.5 eV off for Schottky and Frenkel pairs, nearly all in halides, and a like calculation of neutral oxygen vacancies was 0.8 eV off."}, "notes": ["Charges from +1 to −1 were calculated, in a supercell of 48 atoms whose images lie 10.2 Å apart. There, at one mean-value k-point, away from Γ, VASP relaxed eight defect structures with PBEsol, and then, with r²SCAN, the best at each charge that the defect held. A relaxation stops, often at its first step in the second functional, once it is predicted to gain under 4 meV more in the first or 8 meV in the second, and that gain is counted. One that runs out of steps may have up to 50 meV left. The size correction (after Kumagai and Oba) uses a static permittivity of 8.5 to 8.9 by axis.", "N₂ is taken as no richer than at 1000 K and 1 bar, and all else is at 0 K.", "The remaining notes are on the crystal's structure and ground state.", "r²SCAN puts Cu's and Ag's filled d levels too high, so such a compound's gap is typically 0.6 to 1.1 eV too narrow, and can close."], "caution": "Some of these results are doubtful; see the notes after them.", "structure": {"cell": {"a": 7.811, "b": 7.832, "c": 10.548}, "sites": [["Cu", "8b", 0.25, 0.25, 0], ["Mg", "4a", 0, 0, 0.2234], ["Si", "4a", 0, 0, 0.7328], ["Se", "8c", 0, 0.2318, 0.864], ["S", "8d", 0.2214, 0, 0.6101]], "relaxed_in": "r²SCAN", "starting_structure": "a calculated one from the Open Quantum Materials Database"}, "values": {"host_band_gap_eV": 2.41, "stable_charges": [0, -1], "transition_levels": [{"charges": "0/-1", "above_valence_band_eV": 0.14, "below_conduction_band_eV": 2.27, "kind": "shallow acceptor"}], "formation_energy_with_fermi_level_at_valence_band_top_eV": {"0": 3.01, "-1": 3.15}, "formation_energy_with_fermi_level_in_mid_gap_eV": 1.95, "growth_for_these_energies": {"favours_the_defect": "most", "chemical_potentials_from_elements_at_0_K_eV": {"N": -1.58, "S": -0.85}, "in_equilibrium_with": ["the phases into which the crystal would decompose, in its place", "elemental Cu", "solid Mg₂SiS₄ from the Materials Project", "solid MgS from the Materials Project", "solid Si₃N₄ from the Materials Project", "solid Cu₃SiS₄ from Alexandria"]}}, "ground_state": {"method": "r²SCAN", "program": "our DFT code", "energy_above_hull_meV_per_atom": 25, "magnetic_order": "none"}, "notes_on_the_results": {"notes": ["Aligned by the mean electrostatic potential, HSE06's valence-band top lies 0.67 eV below r²SCAN's, and its conduction-band bottom 0.07 eV above r²SCAN's, whose gap is 1.67 eV with the supercell's settings. Unless it is said below, a deep level stays put while those edges move, so its depth changes by that edge's shift.", "The level (0/−1) is shallow: no deeper state of its hole was found by a search that began in PBEsol, and a hydrogen-like model with a calculated band mass of 0.8 free-electron masses binds it by roughly 0.14 eV.", "At a charge of −1, it has 1 Si at 1.69 Å, 2 Cu at 1.98 Å and 1 Mg at 2.05 Å, where S had 1 Si at 2.16 Å, 2 Cu at 2.29 Å and 1 Mg at 2.48 Å.", "These energies put the crystal 25 meV per atom above its competing phases of other formulas, which is within the functional's error, so it is taken as level with them, which narrows the chemical potentials' range or fixes them.", "Only the nearest neighbours are listed, so longer bonds may be left out. HSE06 often makes so wide a gap too narrow, by a few tenths of an eV or, in the widest, by over 2 eV, so levels may lie further from one edge or both than is given, and one just inside the true gap may be missed. The edges' error also passes into the formation energies of charged states, and of those with a shallow or localised carrier."]}, "run_times": {"this_property": ["Our DFT code, r²SCAN single point (8 atoms, 4×4×4 k-mesh): 8 s on 4 vCPUs (AMD EPYC).", "Our DFT code, HSE06 single point with band energies (8 atoms, 4×4×4 k-mesh, bands at 3 k-points): 46 s on 16 vCPUs (AMD EPYC).", "Our DFT code, r²SCAN single point with band energies (8 atoms, 128 k-points, bands at 4 k-points): 9 s on 4 vCPUs (AMD EPYC).", "Our DFT code, r²SCAN DFPT Γ-point phonons, permittivity and Born charges with their ground state (8 atoms, 96 k-points, further k-points of its own for the field's response): 42 s on 16 vCPUs (AMD EPYC).", "pydefect, finite-size charge corrections, 7 runs: 3 s each on 4 vCPUs (AMD EPYC), summing to 21 s.", "Its runs, timed or not, include those on the perfect crystal, and any on an element, but not those behind its hull of competing phases."]}}